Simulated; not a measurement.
{"formula": "Mn2ThO6", "space_group": "C2/m", "property": "relaxed structure and formation energy", "method": {"name": "r²SCAN+U (U = 1.7 eV on Mn)", "program": "our DFT code", "known_error": "On oxides and halides with a U in our tests, it missed measured formation enthalpies by 0.03 eV per atom and volumes by 1% on average. Its competing phases and elements may have used any of our builds. Put on one zero, their energies agreed within 0.13 meV per atom in nine of ten, but about one magnetic run in fifty ended in another state."}, "notes": ["A learned potential took the relaxation's first steps, and DFT finished it. No distortion of lower symmetry was looked for, except any that an order of spins or orbitals brings, so the crystal may be unstable against one.", "The values with spin–orbit coupling rest on a further run, with no atom moved and the spins started along c. All the others leave it out. In our tests on ThN and ThTe, the coupling raised the formation energy by 0.01 eV per atom in our DFT code, but by 0.06 and 0.03 in VASP.", "The hull is built from a list of measured and predicted phases of these elements, in the same method. Most of those were relaxed by a learned potential and then loosely by DFT, which in a few left the potential's cell as it was.", "The energies of the metals with a U, and of O₂, F₂ and Cl₂, each have a shift that is fitted to measured formation enthalpies.", "A label such as O1 counts that element's sites, in the structure's order.", "The formation energy is relative to Mn's fitted energy, fcc Th and O₂'s fitted energy.", "Thorium has no stable isotope, so this crystal is radioactive.", "Its gap is called direct or indirect in the zone of the magnetic cell, which is twice as large as the crystal's primitive cell and folds its bands.", "In our tests on oxides, the gap in r²SCAN with a U missed measured ones by 0.5 eV on average, and was about as often too wide as too narrow.", "r²SCAN+U can choose the wrong magnetic order, or give one to a crystal that really has none."], "values": {"formation_energy_eV_per_atom": -2.605, "energy_above_hull_meV_per_atom": 72, "band_gap_eV": 1.14, "gap_is_direct": true, "least_direct_gap_eV": 1.14, "density_g_per_cm3": 6.6, "volume_Å3_per_atom": 12.24, "magnetic_order": "antiferromagnetic", "kind_of_order_is_decided_in_this_method": true, "net_moment_μB_per_formula_unit": 0.0, "formation_energy_with_spin_orbit_eV_per_atom": -2.607, "band_gap_with_spin_orbit_eV": 1.1, "dimensions_of_bonding": 3, "is_polar": false, "nearest_neighbours_Å": {"Mn–O": 1.84, "Th–O": 2.32}, "neighbours": {"Mn": "6 O at 1.84 to 1.95 Å [MnO₆ octahedron, angles 79 to 101°]", "Th": "8 O (4 at 2.32, 2 at 2.33 and 2 at 2.90 Å)", "O1": "2 Mn at 1.84 and 1.90 Å (100° apart) and 1 Th at 2.33 Å", "O2": "3 Mn (2 at 1.93 and 1 at 1.95 Å) and 1 Th at 2.90 Å", "O3": "1 Mn at 1.86 Å and 2 Th at 2.32 Å"}, "shortest_distances_of_other_pairs_Å": {"Mn–Mn": 2.87, "Mn–Th": 3.61, "Th–Th": 3.79}, "lowest_mixture_of_other_formulas": [{"formula": "MnO2", "space_group": "P4_2/mnm", "share_of_atoms": 0.667, "formation_energy_eV_per_atom": -1.836, "structure_is_from": "the Materials Project"}, {"formula": "ThO2", "space_group": "Fm-3m", "share_of_atoms": 0.333, "formation_energy_eV_per_atom": -4.293, "structure_is_from": "the Materials Project"}], "energy_above_that_mixture_meV_per_atom": 49}, "structure": {"cell": {"a": 9.475, "b": 3.787, "c": 7.006, "beta": 118.75}, "sites": [["Mn", "4i", 0.1714, 0, 0.585], ["Th", "2a", 0, 0, 0], ["O", "4i", 0.0227, 0, 0.6834], ["O", "4i", 0.289, 0, 0.4208], ["O", "4i", 0.3395, 0, 0.8693]], "relaxed_in": "r²SCAN+U (U = 1.7 eV on Mn)", "before_relaxation": {"source": "a calculated one from the Open Quantum Materials Database", "space_group": "C2/m", "cell": {"a": 9.619, "b": 3.816, "c": 7.032, "beta": 119.28}, "sites": [["Mn", "4i", 0.1713, 0, 0.5875], ["Th", "2a", 0, 0, 0], ["O", "4i", 0.0229, 0, 0.6853], ["O", "4i", 0.2848, 0, 0.4163], ["O", "4i", 0.3379, 0, 0.8765]]}}, "notes_on_the_results": {"notes": ["Through its 6 O, Mn shares edges with 3 Mn and 3 Th, and corners with 2 Mn (Mn–O–Mn 156°) and 1 Th. Through its 8 O, Th shares edges with 6 Mn and 2 Th, and corners with 2 Mn.", "The crystal lies 72 meV per atom above another structure of this formula, one from our own calculations in space group P-31m. That structure has a formation energy of −2.677 eV per atom and 11.8 Å³ per atom, and is listed with 9 atoms in its primitive cell. On its own mesh of k-points, that structure's gap is 2.8 eV in r²SCAN+U (a full calculation may find another magnetic order, and a gap that differs by about 1 eV).", "Occupations of the d shells' natural orbitals, out of 1 for each spin, with U = 1.7 eV on Mn: Mn, majority 0.99 × 2, 0.98, 0.49, 0.48 and minority 0.33, 0.29, 0.14 × 2, 0.12."]}, "run_times": {"relaxation_and_ground_state": ["The learned potential PET-OMat, first guess at the structure, which DFT may not use (9 atoms): 10 s on 4 vCPUs (AMD EPYC).", "Our DFT code, r²SCAN+U single point, 11 runs (9 atoms): from 10 s to 38 s (both of those: 100 k-points, spin-polarised) on 4 vCPUs (Intel Xeon), summing to 3.9 min.", "Our DFT code, r²SCAN+U single point, 12 runs (spin-polarised): from 10 s (18 atoms, 90 k-points, light settings) to 26 s (18 atoms, 192 k-points) on 16 vCPUs (Intel Xeon), summing to 3.2 min.", "Our DFT code, r²SCAN+U search for the lowest filling of the orbitals (9 atoms, 24 k-points, spin-polarised, light settings): 15 s on 4 vCPUs (Intel Xeon).", "Our DFT code, r²SCAN+U relaxation, 2 runs (spin-polarised): 16 s (18 atoms, 48 k-points, 5 steps) and 36 s (9 atoms, 180 k-points, 6 steps) on 16 vCPUs (Intel Xeon).", "Our DFT code, r²SCAN+U single point with band energies, 2 runs (18 atoms, 192 k-points, spin-polarised): 33 s (bands at 45 k-points) and 37 s (bands at 109 k-points) on 16 vCPUs.", "Our DFT code, r²SCAN+U single point with band energies (18 atoms, 32 k-points, bands at 14 k-points, spin-polarised): 17 s on 4 vCPUs (Intel Xeon).", "Our DFT code, r²SCAN+U+SOC single point with band energies (18 atoms, 32 k-points, bands at 14 k-points): 30 s on 16 vCPUs (Intel Xeon).", "Together these used 1.8 vCPU-hours."]}}